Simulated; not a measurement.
{"formula": "Y4Pt2O", "space_group": "P2_1/m", "property": "plasma frequency and Fermi velocity", "method": {"name": "r²SCAN", "program": "The DFT code and BoltzTraP2 26.3.1", "known_error": "In our tests on 28 metals, its plasma frequencies missed the measured ones by 13% in the median and were mostly too high, most of all in the magnets Fe and FeSn, at 1.7 and 2.6 times the measured."}, "notes": ["BoltzTraP2 interpolated the bands from 3620 irreducible k-points. The sums over the Fermi surface are at 300 K, without spin–orbit coupling. The plasma frequency is Drude's, unscreened. All electrons are taken to have one mean free path λ, which isn't calculated. Correlations that make electrons heavier are left out."], "values": {"plasma_frequency_eV": 2.18, "rms_fermi_velocity_1e5_m_per_s": 2.47, "resistivity_times_mean_free_path_1e-16_ohm_m2": 28.3, "lowest_plasma_frequency_eV": 1.68, "highest_plasma_frequency_eV": 2.53, "resistivity_times_mean_free_path_along_best_axis_1e-16_ohm_m2": 21.1, "resistivity_times_mean_free_path_along_worst_axis_1e-16_ohm_m2": 40.5}, "structure": {"cell": {"a": 6.607, "b": 6.846, "c": 7.546, "beta": 106.35}, "sites": [["Y", "2e", 0.0563, 0.25, 0.3775], ["Y", "2e", 0.072, 0.25, 0.9029], ["Y", "4f", 0.4917, 0.0082, 0.2513], ["Pt", "2e", 0.7219, 0.25, 0.0478], ["Pt", "2e", 0.7377, 0.25, 0.5652], ["O", "2e", 0.264, 0.25, 0.1936]], "relaxed_in": "r²SCAN", "starting_structure": "a calculated one from the Alexandria database"}, "ground_state": {"method": "r²SCAN", "program": "dft", "energy_above_hull_meV_per_atom": 71, "magnetic_order": "none"}, "notes_on_the_results": {"notes": ["The plasma frequency is 2.53 eV along b, 2.23 at 8° from c and 1.68 at 8° from the normal to the bc plane, with a root mean square of 2.18. On their own k-mesh, these sums have 0.69 states per eV and atom at the Fermi level.", "The resistivity times λ is 21.1 × 10⁻¹⁶ Ω m² along b, 29.3 at 9° from c and 40.5 at 9° from the normal to the bc plane, with a harmonic mean of 28.3."]}, "run_times": {"this_property": ["r²SCAN single point with band energies, 13 runs (14 atoms, 150 k-points): from 12 s (bands at 77 k-points) to 2.1 min (bands at 905 k-points) on 16 vCPUs, summing to 11 min.", "BoltzTraP2, band interpolation and Boltzmann transport, 4 runs (14 atoms, 9 bands): from 3 s (184 irreducible k-points) to 12 s (1,316 irreducible k-points) on 4 vCPUs (AMD EPYC), summing to 23 s.", "BoltzTraP2, band interpolation and Boltzmann transport (14 atoms, 9 bands, 3,620 irreducible k-points): 36 s on 32 vCPUs (Intel Xeon).", "Together these used 3.3 vCPU-hours."]}}